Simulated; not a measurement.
{"formula": "FeRu2(CO)6Cl6·2H2O", "space_group": "P2_1/c", "property": "magnetic ordering temperature, exchange couplings and magnons", "method": {"name": "r²SCAN+U+rVV10 (U = 2.5 eV on Fe) fit to collinear orders' energies, with a classical Monte Carlo", "program": "The DFT code and UppASD 6.0.2", "known_error": "On oxides and fluorides with a U it was mostly too low, and came within a quarter of the measured ordering temperature for 7 of 9 in our first test but only 1 of 11 in a second, where it gave 0.1 to 2 times the measured one, and it was far too high for a ferromagnetic iodide."}, "notes": ["These values belong to the calculated collinear order, which may well not be the real one, and another order would have others.", "The couplings are from the energies of collinear orders, with the relaxed crystal held. 11 runs were made, in cells of up to 108 atoms. The k-meshes have 6 to 12 points.", "The model leaves out anisotropy, which can hold a collinear order against a small gain.", "The Curie–Weiss temperature is much rougher than an ordering temperature, and can have the wrong sign where couplings compete.", "A coupling's neighbours are the number of such pairs that an atom of its first site has, on average.", "With the same couplings, quantum spins S would have mean-field and Curie–Weiss temperatures (S + 1)/S times as large as these classical ones.", "With a U the couplings and magnons may still be too strong. Classical spins order too low, which can hide that in the temperature.", "The remaining notes are on the crystal's structure and ground state.", "In our tests on oxides, the gap in r²SCAN with a U missed measured ones by 0.5 eV on average, and was about as often too wide as too narrow.", "r²SCAN+U+rVV10 can choose the wrong magnetic order, or give one to a crystal that really has none."], "caution": "Some of these results are doubtful; see the notes after them.", "values": {"curie_temperature_K": null, "mean_field_temperature_K": null, "curie_weiss_temperature_K": -0.54, "model_keeps_the_order": false, "magnon_bandwidth_meV": null, "mean_spins_with_what_they_induce_μB": {"Fe": 4.0}, "chief_couplings": [{"pair": "Fe–Fe", "distance_Å": 6.96, "neighbours": 2, "J_meV": -0.01}, {"pair": "Fe–Fe", "distance_Å": 8.42, "neighbours": 2, "J_meV": -0.06}, {"pair": "Fe–Fe", "distance_Å": 9.3, "neighbours": 4, "J_meV": 0.0}]}, "structure": {"cell": {"a": 6.962, "b": 15.502, "c": 10.275, "beta": 125.55}, "sites": [["Fe", "2a", 0, 0, 0], ["Ru", "4e", 0.402, 0.1564, 0.2985], ["H", "4e", 0.2559, 0.5329, 0.379], ["H", "4e", 0.318, 0.0591, 0.9611], ["C", "4e", 0.2444, 0.1525, 0.3978], ["C", "4e", 0.299, 0.6514, 0.0026], ["C", "4e", 0.4099, 0.2221, 0.7989], ["O", "4e", 0.1203, 0.6489, 0.8824], ["O", "4e", 0.1459, 0.1473, 0.4549], ["O", "4e", 0.1948, 0.0154, 0.9055], ["O", "4e", 0.4113, 0.1489, 0.7964], ["Cl", "4e", 0.0171, 0.1578, 0.0372], ["Cl", "4e", 0.3735, 0.0004, 0.2797], ["Cl", "4e", 0.4162, 0.6536, 0.3451]], "relaxed_in": "r²SCAN+U+rVV10 (U = 2.5 eV on Fe)", "starting_structure": "a measured one from the Crystallography Open Database"}, "ground_state": {"method": "r²SCAN+U+rVV10", "program": "dft", "energy_above_hull_meV_per_atom": 34, "magnetic_order": "ferromagnetic", "kind_of_order_is_decided_in_this_method": false}, "notes_on_the_results": {"notes": ["They are fitted to E = −Σ J e·e over pairs of unit vectors, so a positive J favours parallel spins. There are 3 couplings, out to 9.3 Å, which take in those of longer bonds. The fit misses the energies by 0.00 meV per spin, where those energies span 0.15 meV per spin. One of the orders lies 0.14 meV per spin below the calculated order.", "All of one atom's couplings add up to: Fe −0.14 meV.", "Cooled in UppASD, the model ends in another collinear order, 0.14 meV per spin below this order. In that state the Fe–Fe pairs at 6.96 Å that are parallel in this order have a mean cosine of −1.00, and the Fe–Fe pairs at 8.42 Å that are parallel in this order have a mean cosine of −1.00.", "In a classical Monte Carlo (UppASD) the cooled state orders at 0.25 K, against 0.57 K in mean field. Since that state isn't the collinear order that was calculated, neither of its temperatures is given as a value. In one direction its order has next to no stiffness, since its layers or chains are hardly coupled or since couplings cancel, and a lone layer or chain of such spins never quite orders. So the Monte Carlo's figure is only an estimate: the temperature at which the order spreads across the finite sample that was simulated, or across one of its layers. Whether and where the real crystal orders would depend on its anisotropy and on quantum fluctuations, which are left out.", "The remaining notes are on the crystal's structure and ground state.", "The magnetic order is undecided, since the lowest states are too close to rank with confidence."]}, "run_times": {"this_property": ["r²SCAN+U+rVV10 single point, 11 runs (spin-polarised): from 38 s (54 atoms, 12 k-points) to 2.2 min (108 atoms, 6 k-points) on 16 vCPUs (Intel Xeon), summing to 15 min.", "UppASD, classical Heisenberg Monte Carlo temperature scan with the model's ground state (2 spins and 8 couplings per cell, supercells of some thousands of spins): 31 s on 16 vCPUs (AMD EPYC).", "Together these used 4.2 vCPU-hours."]}}